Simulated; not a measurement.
{"property": "XPS core-level shifts at a defect", "host": "α-Al₂O₃", "formula": "Al2O3", "space_group": "R-3c", "defect": "Si on a site of Al next to a vacancy of O", "symbol": "Si_Al–v_O(+1)", "charge": 1, "series": ["Core-level shifts of Si in α-Al₂O₃", "Core-level shifts of the host's atoms around a guest on a site of Al next to a vacancy of O in α-Al₂O₃"], "method": "Every value is calculated by DFT, and not measured, in the plane-wave PAW program VASP 6.6.1. The cell has 190 sites, on a lattice from r²SCAN in our DFT code, with one mean-value k-point, a cutoff of 410 eV and the PAW files Al_GW, O and Si_GW. The start is the lowest state of this charge in an earlier search of many sites, shapes and spins, in r²SCAN and HSE06. Its relaxation is in the meta-GGA r²SCAN, as a closed shell. That state's bonds, charges and core levels are used to choose at most three atoms, within 5.5 Å of the defect. On that structure, r²SCAN, the screened hybrid HSE06 and the GGA PBEsol give each one's binding energy as the difference of two total energies (ΔSCF), without and with a whole core hole. Its electron leaves the cell, the valence electrons relax, and the atoms and the other core electrons are held. The hole has no spin, and there is no spin–orbit coupling. Such an energy holds a constant of the PAW file, so only its shift is given, from a reference in the same supercell. Our own code aligns each cell with the perfect one by its far atoms' core levels, and takes out the potential of a charged defect's images, as Kumagai and Oba's point charges (Phys. Rev. B 89, 195205) in the crystal's calculated static permittivity. Bader charges are from critic2, with the smooth valence density summed in the whole density's basins, so they can differ from all-electron ones. The warm-ups start from neutral atoms' density, which in a charged cell draws a harmless warning from VASP's mixer (BRMIX).", "definitions": "A positive shift is to a higher binding energy. It's that between two peaks of one sample, with one Fermi level, in the limit of few defects. A defect that moves the Fermi level also moves all the peaks together, which isn't counted. A charged defect's own potential is counted, with no screening by free carriers or by a nearby defect of the other sign. The initial-state part is from the Kohn–Sham core level in the ground state, and the screening part is the rest, which is negative where the electrons screen the hole better than at the reference. The final state is the one that an SCF with a closed shell reached, and there are no satellites, widths or intensities. Few atoms lie beside a dilute defect, so a shift doesn't show that its peak could be seen. A small v is a vacancy.", "lab_check": "This method missed its lab check, whose mark was a mean miss of 25%. On 36 shifts of a host's atom with one or two known bonds changed, r²SCAN's mean miss was 0.63 eV, or 56% of the measured shifts' mean size (59% in HSE06 and 52% in PBEsol). Of the 34 that were measured at 0.3 eV or more, it gave 33 the right sign and 1 almost no shift, but it gave the smaller shift of Si–H in silicon the wrong sign. All are lines of O, C, Si, Ge or As, so no metal's line was checked, and none was measured at a lone defect in a bulk crystal. They are of the same bond at a surface, at an interface or in a film, where its strain, screening and charge differ. Our shift was too large in 13 of the 14 where our defect was charged (mostly O–H), and too small in 15 of the 22 where it was neutral. On 6 shifts between two forms of a guest, mostly in heavily doped or implanted samples, r²SCAN's mean miss was 2.55 eV (89%), with every sign right. Most of that miss is from two shifts in SiO₂ between forms of opposite charge, which it made about 2.5 times too large.", "known_error": "In our tests in r²SCAN, a cell about twice as large moved 35 shifts at 16 charged defects by a mean 0.02 eV (1.5% of their mean size) and at most 0.08, and 12 shifts at 6 neutral ones by a mean 0.04 eV (6%) and at most 0.15, at a deep defect in silicon. A cutoff of 600 eV with harder PAW files for the light elements moved 20 shifts by a mean 0.01 eV (0.7%). Like atoms' core levels in the perfect cells differ by up to 0.04 eV, and mostly by under 0.01, so a shift of under 0.1 eV means little. Searching 61 defects again, with three times the random moves, found a lower state at 7 of their 183 stable charges (4%).", "notes": ["In our tests on a few gas molecules, the frozen core of this PAW file for Si made Si 2p shifts about 10% larger than all-electron ΔSCF's in PySCF with bonds to F or Cl, and about 20% with bonds to O.", "In our tests on a few gas molecules, the frozen core of this PAW file for Al put two Al 2p shifts a mean 0.15 eV (12%) off all-electron ΔSCF's in PySCF."], "lines": [{"line": "Si 2p", "atom": "Si1", "which": "the defect's own Si", "neighbours_in_r²SCAN": "5 O at 1.80 to 2.02 Å", "Bader_charge_in_r²SCAN_e": 1.87, "against": "the line of Si_Al(+1) in the same crystal", "shift_eV": {"r²SCAN": -1.34, "HSE06": -1.25, "PBEsol": -1.16}, "agreement_between_methods": "The three methods agree on the sign. They span 0.18 eV, or 14% of their mean size.", "parts_in_r²SCAN_eV": {"initial_state": -0.63, "screening": -0.71}, "alignment_and_images_included_in_r²SCAN_eV": -0.04, "reference_sites_in_r²SCAN": [{"neighbours": "6 O at 1.76 to 1.87 Å", "Bader_charge_e": 3.21}]}, {"line": "O 1s", "atom": "O2", "which": "the O whose bonds the defect changes most, or one of several such, which is on or near a site of its own, 1.8 Å from the nearest part of the defect", "neighbours_in_r²SCAN": "1 Si at 1.80 Å and 3 Al at 1.89 to 2.06 Å", "Bader_charge_in_r²SCAN_e": -1.67, "against": "the line of O in the perfect crystal", "shift_eV": {"r²SCAN": 0.56, "HSE06": 0.55, "PBEsol": 0.55}, "agreement_between_methods": "The three methods agree on the sign. They span 0.01 eV, or 2% of their mean size.", "parts_in_r²SCAN_eV": {"initial_state": 0.89, "screening": -0.33}, "alignment_and_images_included_in_r²SCAN_eV": 0.3, "reference_sites_in_r²SCAN": [{"neighbours": "4 Al at 1.86 to 1.97 Å", "Bader_charge_e": -1.67}]}, {"line": "Al 2p", "atom": "Al4", "which": "the Al whose bonds the defect changes most, or one of several such, which is on or near a site of its own, 1.9 Å from the nearest part of the defect", "neighbours_in_r²SCAN": "5 O at 1.85 to 1.96 Å", "Bader_charge_in_r²SCAN_e": 2.4, "against": "the line of Al in the perfect crystal", "shift_eV": {"r²SCAN": 0.19, "HSE06": 0.25, "PBEsol": 0.22}, "agreement_between_methods": "The three methods agree on the sign. They span 0.06 eV, or 27% of their mean size.", "parts_in_r²SCAN_eV": {"initial_state": 0.64, "screening": -0.45}, "alignment_and_images_included_in_r²SCAN_eV": 0.3, "reference_sites_in_r²SCAN": [{"neighbours": "6 O at 1.86 to 1.97 Å", "Bader_charge_e": 2.51}]}], "structure_in_r²SCAN": {"shape": "One Si lies on a 6-fold site of Al, with 5 O at 1.80 to 2.02 Å. A 4-fold site of O is empty, 1.73 Å from the Si.", "largest_force_eV_per_Å": 0.02, "triplet_above_the_closed_shell_at_this_structure_and_k_point_eV": 3.46, "nearest_and_most_shifted_atoms": {"columns": "atom, x, y and z (Å from the defect's middle), Bader charge (e), and initial-state shift (eV; Al 2p, O 1s and Si 2p) from its own site in the perfect crystal, or for one of the defect's own atoms from its reference", "rows": ["Si1 -0.435 0.633 -0.398 +1.87 -0.63", "O2 -2.068 0.648 0.357 -1.67 +0.89", "O3 0.221 2.132 0.357 -1.67 +0.88", "Al4 -0.508 -1.999 1.250 +2.40 +0.64", "O5 -1.199 -0.508 -1.738 -1.67 +0.81", "O6 0.955 0.736 -1.755 -1.68 +0.82", "Al7 1.923 -0.623 -0.948 +2.47 +0.48", "O8 -1.195 1.948 -1.733 -1.66 +0.58", "Al9 1.957 -0.625 1.774 +2.47 +0.50", "O10 2.570 -1.863 0.408 -1.70 +0.65", "O11 2.593 0.608 0.400 -1.70 +0.61", "O12 0.965 -1.977 2.533 -1.70 +0.59", "O13 1.152 -2.095 -1.746 -1.68 +0.42", "O14 1.156 0.834 2.546 -1.68 +0.46", "Al15 -0.487 0.746 -3.107 +2.51 +0.36", "O16 -1.215 -0.737 2.548 -1.68 +0.47"]}, "references": {"Si_Al(+1)": "One Si lies on a 6-fold site of Al, with 6 O at 1.76 to 1.87 Å."}, "primitive_cell_Å": ["-4.7596 0.0000 0.0000", "2.3798 -4.1219 0.0000", "-2.3798 1.3740 4.3321"], "supercell_matrix": [[-2, -3, -1], [0, 2, -1], [3, 0, -1]], "nearest_image_Å": 12.7}, "run_times": ["r²SCAN relaxation in VASP, with core levels and a triplet's single point, 2 runs (189 to 190 atoms): 410 to 730 s each on 16 vCPUs (AMD EPYC).", "r²SCAN relaxation of the perfect cell in VASP, with core levels and Bader charges (190 atoms): 284 s on 16 vCPUs (AMD EPYC).", "r²SCAN single point in VASP, and its Bader charges in critic2, 3 runs (189 to 190 atoms): 226 to 280 s each on 16 vCPUs (AMD EPYC).", "r²SCAN single points without a core hole and with each, in VASP, from a semilocal warm-up, 4 runs (189 to 190 atoms): 301 to 579 s each on 16 vCPUs (AMD EPYC).", "HSE06 single point without a core hole, in VASP, from a semilocal warm-up, 3 runs (189 to 190 atoms): 970 to 1,308 s each on 16 vCPUs (AMD EPYC).", "HSE06 single point with a core hole, in VASP, from a semilocal warm-up, 6 runs (189 to 190 atoms): 1,062 to 1,413 s each on 16 vCPUs (AMD EPYC, Intel Xeon).", "PBEsol single points without a core hole and with each, in VASP, from a semilocal warm-up, 4 runs (189 to 190 atoms): 177 to 518 s each on 16 vCPUs (AMD EPYC).", "PBEsol single point without a core hole, in VASP, from a semilocal warm-up (190 atoms): 63 s on 16 vCPUs (Intel Xeon)."]}